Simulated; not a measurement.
{"formula": "GeSiO4", "space_group": "I-4", "property": "lattice thermal conductivity", "of": {"temperature_K": 300}, "method": {"name": "the phonons' Boltzmann equation with three-phonon, four-phonon and isotope scattering, and wave-like tunnelling between branches, on forces from r²SCAN", "program": "The DFT code, phono3py 4.13 and FourPhonon 1.3, with our own scripts for the force constants", "known_error": "In our test of r²SCAN near 300 K on 44 crystals that are bonded in three dimensions, it lay typically 13% above single crystals' measured values and 50% above polycrystals', and one in ten was off by a factor of 2."}, "notes": ["Ge and Si are ordered here on sites with like surroundings, over which a real sample may mix them at random. The conductivity is the ordered model's. Scattering by disorder is left out, so the disordered alloy's may be several times lower, above all where it mixes unlike masses.", "The conductivity is a mean over directions, for the perfect lattice as it is at 0 K, whether or not that survives to this temperature.", "The force constants were fitted to the forces in 244 randomly displaced supercells, with Born charges found by perturbation theory with r²SCAN.", "The strongest bonds set the cubic forces' share, which says little of a loosely held atom.", "The carriers' medians are weighted by the heat that each mode carries, and that of the free path needn't be the product of the other two. These medians follow whichever modes still carry the heat, so more scattering can raise them.", "Branches are counted from the lowest at each wavevector.", "The phonons' mesh has 1,694 wavevectors, and a listed mode's share of the heat is that of all its equivalent wavevectors together. The modes nearest Γ also stand for the longer waves that the mesh misses, so their shares, and those of the lowest frequencies, depend on the mesh. The four-phonon rates are sampled at random, so the lifetime and share of a mode that is scattered mostly that way can be far off.", "Tunnelling between branches is in the conductivity, and is left out of the shares of the heat and of the medians. Tunnelling isn't calculated again for any figure in grains, with one isotope or without four-phonon scattering.", "The grains' walls are taken to scatter every phonon.", "Wavevectors q are in the reciprocal axes of the conventional cell.", "The remaining notes are on the crystal's structure and ground state.", "The gap in r²SCAN is typically 20 to 30% too narrow, by our tests."], "structure": {"cell": {"a": 4.965, "c": 7.439}, "sites": [["Ge", "2a", 0, 0, 0], ["Si", "2c", 0, 0.5, 0.25], ["O", "8g", 0.1288, 0.2606, 0.1294]], "relaxed_in": "r²SCAN", "starting_structure": "a calculated one from the Alexandria database"}, "values": {"conductivity_W_per_m_K": 12, "conductivity_by_axis_W_per_m_K": {"a": 14, "b": 14, "c": 9.0}, "isotopically_pure_conductivity_W_per_m_K": 12, "conductivity_in_100_nm_grains_W_per_m_K": 8.9, "lattice_thermal_diffusivity_mm2_per_s": 6.9, "isochoric_heat_capacity_MJ_per_m3_K": 1.74, "heat_carriers": {"median_free_path_nm": 21, "median_speed_km_per_s": 3.8, "median_lifetime_ps": 5.3, "percent_of_heat_capacity_that_carries_half_the_heat": 5.7}, "frequency_below_which_heat_is_carried_cm-1": {"50%": 84, "90%": 183}, "percent_of_heat_by_frequency_cm-1": {"0 to 50": 24, "50 to 100": 39, "100 to 150": 19, "150 to 200": 10, "200 to 250": 2, "250 to 300": 2, "over 300": 3}, "percent_of_heat_by_branch": {"1": 21, "2": 36, "3": 32, "4": 3, "5": 2, "6": 3, "7 to 18": 3}, "modes_that_carry_the_most_heat": [{"branch": 3, "at": "q = (1/11, 0, 0)", "equivalent_wavevectors": 4, "frequency_cm-1": 31, "speed_km_per_s": 5.1, "lifetime_ps": 64, "percent_of_heat": 2.7}, {"branch": 2, "at": "q = (1/11, 0, 1/7)", "equivalent_wavevectors": 8, "frequency_cm-1": 26, "speed_km_per_s": 3.3, "lifetime_ps": 58, "percent_of_heat": 1.8}, {"branch": 3, "at": "q = (1/11, 0, 1/7)", "equivalent_wavevectors": 8, "frequency_cm-1": 43, "speed_km_per_s": 4.9, "lifetime_ps": 22, "percent_of_heat": 1.6}, {"branch": 3, "at": "q = (1/11, 1/11, 0)", "equivalent_wavevectors": 4, "frequency_cm-1": 35, "speed_km_per_s": 4.3, "lifetime_ps": 58, "percent_of_heat": 1.5}, {"branch": 3, "at": "q = (0, 0, 1/7)", "equivalent_wavevectors": 2, "frequency_cm-1": 31, "speed_km_per_s": 4.9, "lifetime_ps": 70, "percent_of_heat": 1.5}, {"branch": 2, "at": "q = (1/11, 1/11, 0)", "equivalent_wavevectors": 4, "frequency_cm-1": 31, "speed_km_per_s": 4.2, "lifetime_ps": 59, "percent_of_heat": 1.5}, {"branch": 2, "at": "q = (1/11, 0, 0)", "equivalent_wavevectors": 4, "frequency_cm-1": 18, "speed_km_per_s": 2.9, "lifetime_ps": 100, "percent_of_heat": 1.4}, {"branch": 2, "at": "q = (1/11, 1/11, 1/7)", "equivalent_wavevectors": 8, "frequency_cm-1": 37, "speed_km_per_s": 3.6, "lifetime_ps": 33, "percent_of_heat": 1.1}], "heat_capacity_weighted_anharmonic_linewidth_percent_of_frequency": 1.7, "cubic_forces_at_classical_thermal_displacements_percent_of_harmonic": 14, "four_phonon_percent_of_heat_carrying_phonons_scattering": 39, "tunnelling_percent_of_conductivity": 2}, "ground_state": {"method": "r²SCAN", "program": "dft", "energy_above_hull_meV_per_atom": 50, "magnetic_order": "none"}, "notes_on_the_results": {"notes": ["The conductivity would be 82% higher without four-phonon scattering, and 2% lower in the relaxation-time approximation. The rise without four-phonon scattering is more than those collisions' share suggests, partly since it rests on modes with little other scattering, which are sampled coarsely.", "Our own correction for the longest sound waves, which phono3py's mesh samples poorly, gives 6% of the conductivity.", "A separate calculation of its harmonic spectrum, by frozen waves, found no imaginary mode at its own wavevectors."]}, "run_times": {"this_property": ["Drawing of randomly displaced supercells: 1 s on 4 vCPUs (AMD EPYC).", "r²SCAN single point, 248 runs: from 4 s (18 atoms, 18 k-points) to 42 s (30 atoms, 16 k-points) on 4 vCPUs, summing to 33 min.", "r²SCAN DFPT permittivity and Born charges with their ground state (6 atoms, 5×5×5 k-mesh, 5×5×5 k-mesh for the density and further k-points of its own for the field's response): 8 s on 4 vCPUs (Intel Xeon 6975P-C).", "phono3py and FourPhonon, phonon Boltzmann transport with three-phonon scattering and randomly sampled four-phonon processes, after a fit of force constants to given forces (6 atoms, 1,694 three-phonon q-points): 3.1 min on 16 vCPUs (Intel Xeon).", "Together these used 3.0 vCPU-hours."]}}